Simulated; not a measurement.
{"formula": "MgNiIr2B", "space_group": "P4/mmm", "property": "electric field gradients and quadrupole couplings", "method": {"name": "r²SCAN", "program": "our DFT code", "known_error": "These runs use our DFT code's usual PAW data, as the ground state did."}, "notes": ["The gradients are for atoms at rest. Vzz is the tensor's principal value of largest size. A coupling is the size of eQVzz/h, for the isotope's tabulated quadrupole moment Q (Stone, IAEA, INDC(NDS)-0833, 2021).", "Spin–orbit coupling is left out, which can move the gradients at and beside Ir. In our tests it moved some heavy elements' by next to nothing, and Bi's in Bi₂Se₃ by over half.", "The gradients are those of the magnetic state, whose order, uneven filling of the orbitals or slight distortion can give a site a gradient or an asymmetry that the structure's symmetry forbids. Where it makes a site's atoms differ, the largest is given. An NQR line leaves out the hyperfine field of that order, which would split it.", "The remaining notes are on the crystal's structure and ground state.", "r²SCAN can give a metal moments that are too large, or that the real one lacks, and can choose the wrong order."], "caution": "Some of these results are doubtful; see the notes after them.", "values": {"sites": {"Mg": {"Vzz_1e21_V_per_m2": -0.96, "asymmetry": 0.0, "isotope": "25Mg", "quadrupole_coupling_size_MHz": 4.6, "highest_NQR_line_MHz": 1.38}, "Ni": {"Vzz_1e21_V_per_m2": 2.32, "asymmetry": 0.0, "isotope": "61Ni", "quadrupole_coupling_size_MHz": 9.1, "highest_NQR_line_MHz": 4.55}, "Ir": {"Vzz_1e21_V_per_m2": 22.6, "asymmetry": 0.94, "Vzz_axis": "along c", "isotope": "191Ir", "quadrupole_coupling_size_MHz": 445, "highest_NQR_line_MHz": 254}, "B": {"Vzz_1e21_V_per_m2": 0.53, "asymmetry": 0.0, "isotope": "11B", "quadrupole_coupling_size_MHz": 0.517, "highest_NQR_line_MHz": 0.258}}}, "structure": {"cell": {"a": 4.084, "c": 3.869}, "sites": [["Mg", "1a", 0, 0, 0], ["Ni", "1c", 0.5, 0.5, 0], ["Ir", "2e", 0, 0.5, 0.5], ["B", "1d", 0.5, 0.5, 0.5]], "relaxed_in": "r²SCAN", "starting_structure": "a calculated one from the Alexandria database"}, "ground_state": {"method": "r²SCAN", "program": "our DFT code", "energy_above_hull_meV_per_atom": 99, "magnetic_order": "ferromagnetic"}, "notes_on_the_results": {"notes": ["By Löwdin's projections in our DFT code, Ir's d orbitals hold 8.15 electrons, and dxy + dx²−y² − (dxz + dyz)/2 − dz² is −0.30, with z along the axis of Vzz. These counts move charge from anions to cations, so they compare only between sites with like neighbours, and to about 0.03 electron. A positive imbalance makes Vzz more positive, but uneven p orbitals, which aren't counted, often outweigh it.", "The gradient at Ir is less sure than the known error says.", "The gradient at Ni is less sure than the known error says. In our repeats of gradients over 0.3 × 10²¹ V/m² that passed our other checks, our DFT code's and VASP's sizes differed by over a quarter at 17 of 48 sites of Ni, against 4% of the sites of most other elements.", "At Mg, Ni and B, a coarser mesh of k-points may change the gradient by up to a quarter, or by 0.04 × 10²¹ V/m² where it is small.", "Where the asymmetry is near 1, Vzz's sign and axis say little."]}, "run_times": {"this_property": ["Our DFT code, r²SCAN single point with electric field gradients (5 atoms, 5,880 k-points, spin-polarised): 2.4 min on 4 vCPUs (Intel Xeon).", "Our DFT code, r²SCAN single point with electric field gradients on a coarser k-mesh as a check (5 atoms, 2,816 k-points, spin-polarised): 60 s on 4 vCPUs (Intel Xeon).", "Our DFT code, r²SCAN single point (5 atoms, 1,296 k-points, spin-polarised): 37 s on 4 vCPUs (AMD EPYC).", "Together these used 16 vCPU-minutes."]}}